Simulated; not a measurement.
{"formula": "Ba2CuGa3Sn4", "space_group": "P-4m2", "property": "Mössbauer parameters", "of": {"nucleus": "119Sn"}, "method": {"name": "r²SCAN", "program": "dft", "known_error": "In our tests its isomer shifts missed 27 measured ones by 0.12 mm/s on average, and its splittings were typically a quarter off, and too large for tin(II)."}, "notes": ["The parameters are for atoms at rest. Velocities are for the γ ray of 23.87 keV. The splitting has the sign of eQVzz, for the excited level's tabulated quadrupole moment Q of −132 mb (Stone, IAEA, INDC(NDS)-0833, 2021). A site's number counts its element's sites in the structure's order.", "The isomer shift is against CaSnO₃ or SnO₂, from the density at the nucleus by a straight line that is fitted to the measured shifts of 27 sites. How well it ranks similar crystals hasn't been tested.", "Spin–orbit coupling is left out, which can move the gradients at and beside Sn. In our tests it moved some heavy elements' by next to nothing, and Bi's in Bi₂Se₃ by over half.", "The remaining notes are on the crystal's structure and ground state.", "r²SCAN puts grey tin, the reference for Sn, about 0.1 eV per atom too far below white tin, the metal (against the real difference in Mehl et al., arXiv:2010.07168). So a metal's formation energy can be about 0.1 eV too high for each Sn atom, as our fit to measured intermetallics also finds, with a wide scatter. That changes its energy above the hull only where elemental Sn is a competing phase."], "values": {"sites": {"Sn1": {"isomer_shift_mm_per_s": 2.42, "quadrupole_splitting_mm_per_s": 1.22, "Vzz_1e21_V_per_m2": -14.7, "asymmetry": 0, "Vzz_axis": "along c"}, "Sn2": {"isomer_shift_mm_per_s": 2.42, "quadrupole_splitting_mm_per_s": 1.3, "Vzz_1e21_V_per_m2": -15.7, "asymmetry": 0, "Vzz_axis": "along c"}, "Sn3": {"isomer_shift_mm_per_s": 1.89, "quadrupole_splitting_mm_per_s": 0.99, "Vzz_1e21_V_per_m2": -11.9, "asymmetry": 0.16, "Vzz_axis": "at right angles to c"}}, "mean_isomer_shift_mm_per_s": 2.15}, "structure": {"cell": {"a": 4.936, "c": 10.778}, "sites": [["Ba", "2g", 0, 0.5, 0.2356], ["Cu", "1a", 0, 0, 0], ["Ga", "1b", 0.5, 0.5, 0], ["Ga", "2g", 0, 0.5, 0.6298], ["Sn", "1c", 0.5, 0.5, 0.5], ["Sn", "1d", 0, 0, 0.5], ["Sn", "2g", 0, 0.5, 0.8814]], "relaxed_in": "r²SCAN", "starting_structure": "a calculated one from the Alexandria database"}, "ground_state": {"method": "r²SCAN", "program": "dft", "energy_above_hull_meV_per_atom": 61, "magnetic_order": "none"}, "notes_on_the_results": {"notes": ["By Löwdin's projections, Sn1's valence shell holds 1.40 s and 2.47 p electrons, of which the p orbital along the axis of Vzz holds 0.95 electrons, and the two across it 0.76 each on average; Sn2's valence shell holds 1.40 s and 2.48 p electrons, of which the p orbital along the axis of Vzz holds 0.96 electrons, and the two across it 0.76 each on average; Sn3's valence shell holds 1.30 s and 2.88 p electrons, of which the p orbital along the axis of Vzz holds 1.15 electrons, and the two across it 0.87 each on average. These counts move charge from anions to cations, so they compare only between sites with like neighbours, and to about 0.03 electron. In our tests such counts followed large changes of a gradient, but not always those of about 10%. In a few test crystals an s electron was worth about +3.6 mm/s of shift, and a p electron −0.4."]}, "run_times": {"this_property": ["r²SCAN single point with electric field gradients, 2 runs (10 atoms): 18 s (726 k-points) and 32 s (1,440 k-points) on 16 vCPUs (AMD EPYC).", "r²SCAN single point (10 atoms, 384 k-points): 55 s on 4 vCPUs (AMD EPYC).", "Together these used 17 vCPU-minutes."]}}